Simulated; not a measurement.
{"series": "Ti(N(CH3)2)2* → Ti(N(CH3)2)* + N(CH3)2*, on the clean faces of conductors", "what_changes": "the face", "about": "These values are gathered from the members' own records, and the series may have further members that aren't given here. A pair of members is compared in the methods that have both. The methods disagree on it if two put it in opposite orders, each by more than any stated margin, and it's otherwise too close to tell if one is within that margin. Signs are counted likewise. A percentage is null where the mean size is within the margin. Agreement between methods doesn't show that they're right.", "quantities": [{"quantity": "the reaction's energy, in eV", "methods_and_checks": ["Plane-wave PAW DFT. rev-vdW-DF2 made the structures and vibrations, from starts that learned potentials proposed, and r²SCAN+rVV10, optB88-vdW and RPBE are single points on those structures. optB88-vdW is close kin to rev-vdW-DF2, so their agreement shows little, and RPBE has no dispersion, so it binds large fragments too weakly. A star marks what is adsorbed. Each fragment is alone in its cell on a clean face, where a film that grows is crowded and rough. Energies are electronic, with no zero-point energy unless they say so. Against 9 binding energies of H, O and small molecules on Ru, Rh and Ir, derived from measurements, the mean absolute error was 0.33 eV (29% of the mean size) in rev-vdW-DF2, 0.49 (43%) in r²SCAN+rVV10, 0.33 (29%) in optB88-vdW and 0.29 (25%) in RPBE. In rev-vdW-DF2, all of them were too strong. RPBE's error is mostly that of NH₃ and two alkanes, which it binds too weakly or not at all. In rev-vdW-DF2, 7 differences between them of over 0.2 eV (0.61 on average) were 25% off, and 100% had the right sign. So rev-vdW-DF2 missed our pass mark (0.2 eV and 25%, with differences under 50% off and 85% right in sign). Trends between faces are barely tested. No measured case had a halogen, a precursor or a large ligand, or was on Mo or a compound. In all 26 whole reactions that were checked against tabulated enthalpies (of metal halides, carbonyls and RuO₄), all four methods put the way from the gaseous precursor to the film too far uphill, by a mean 1.6 to 1.9 eV a molecule (47% to 57% of the mean size). Their spread doesn't show this error, and how it's shared among the steps is unknown."], "members": [{"member": "Al₃Ti(110)", "note": "Ti(N(CH3)2)2* has a moment in r²SCAN+rVV10 that differs from rev-vdW-DF2's by over 2 μB, so that energy may include the slab's own magnetism. Ti(N(CH3)2)* had the program's warning on its electronic state: unconfirmed state.", "rev-vdW-DF2": 0.59, "r²SCAN+rVV10": 0.58, "optB88-vdW": 0.61, "RPBE": 0.59}, {"member": "C49-TiSi₂(021)", "rev-vdW-DF2": -0.3, "r²SCAN+rVV10": -0.3, "optB88-vdW": -0.27, "RPBE": -0.38}, {"member": "C54-TiSi₂(111)", "rev-vdW-DF2": -0.05, "r²SCAN+rVV10": -0.11, "optB88-vdW": 0.01, "RPBE": -0.09}, {"member": "C54-TiSi₂(131)", "rev-vdW-DF2": 1.09, "r²SCAN+rVV10": 1.24, "optB88-vdW": 1.09, "RPBE": 0.95}, {"member": "TiN(100)", "r²SCAN+rVV10": 1.63, "optB88-vdW": 1.69, "RPBE": 1.49}, {"member": "TiSi(210)", "rev-vdW-DF2": 1.02, "r²SCAN+rVV10": 0.99, "optB88-vdW": 1.01, "RPBE": 0.95}, {"member": "Ti₅Si₃(0001)", "note": "Ti(N(CH3)2)2* has no spin in r²SCAN+rVV10, which would make the slab a stronger magnet. Its energy includes rev-vdW-DF2's change with spin less the clean slab's, of -0.04 eV. Ti(N(CH3)2)2* had the program's warning on its electronic state: unconfirmed state. Ti(N(CH3)2)* has no spin in r²SCAN+rVV10, which would make the slab a stronger magnet. Its energy includes rev-vdW-DF2's change with spin less the clean slab's, of -0.03 eV. Ti(N(CH3)2)* had the program's warning on its electronic state: unconfirmed state. N(CH3)2* has no spin in r²SCAN+rVV10, which would make the slab a stronger magnet. Its energy includes rev-vdW-DF2's change with spin less the clean slab's, of -0.04 eV. N(CH3)2* had the program's warning on its electronic state: unconfirmed state.", "rev-vdW-DF2": -0.06, "r²SCAN+rVV10": -0.06, "optB88-vdW": 0.05, "RPBE": 0.17}, {"member": "γ-TiAl(110)", "note": "Ti(N(CH3)2)2* has a moment, but r²SCAN+rVV10 would make the whole slab a magnet. So that method ran without spin, and its energy includes rev-vdW-DF2's change with spin, of -0.01 eV. Ti(N(CH3)2)2* has a moment in RPBE that differs from rev-vdW-DF2's by over 2 μB, so that energy may include the slab's own magnetism. Ti(N(CH3)2)* has a moment, but r²SCAN+rVV10 would make the whole slab a magnet. So that method ran without spin, and its energy includes rev-vdW-DF2's change with spin, of -0.01 eV.", "rev-vdW-DF2": 0.72, "r²SCAN+rVV10": 0.85, "optB88-vdW": 0.72, "RPBE": 0.71}]}, {"quantity": "the barrier, as the rise from the reactants to the highest of them, the top and the products, in eV", "methods_and_checks": ["Plane-wave PAW DFT. rev-vdW-DF2 made the structures and vibrations, from starts that learned potentials proposed, and r²SCAN+rVV10, optB88-vdW and RPBE are single points on those structures. optB88-vdW is close kin to rev-vdW-DF2, so their agreement shows little, and RPBE has no dispersion, so it binds large fragments too weakly. A star marks what is adsorbed. Each fragment is alone in its cell on a clean face, where a film that grows is crowded and rough. Energies are electronic, with no zero-point energy unless they say so. Against 15 barriers of small molecules on Ru, Rh, Ir and NiAl, derived from measurements (three are those of functionals that match molecular beams, one of them RPBE), the mean absolute error was 0.41 eV (46% of the mean size) in rev-vdW-DF2, 0.50 (55%) in r²SCAN+rVV10, 0.35 (39%) in optB88-vdW and 0.16 (18%) in RPBE. On average rev-vdW-DF2 put the 7 from the gas 0.56 eV (77%) too low, the 5 splittings on the surface 0.29 eV (31%) too low and the 3 recombinations 0.28 eV (22%) too high. In rev-vdW-DF2, 29 differences between them of over 0.2 eV (0.87 on average) were 58% off, and 86% had the right sign. So rev-vdW-DF2 missed our pass mark (0.2 eV and 25%, with differences under 50% off and 85% right in sign). RPBE met it. Trends between faces are barely tested. No measured case had a halogen, a precursor or a large ligand, or was on Mo or a silicide. In all 26 whole reactions that were checked against tabulated enthalpies (of metal halides, carbonyls and RuO₄), all four methods put the way from the gaseous precursor to the film too far uphill, by a mean 1.6 to 1.9 eV a molecule (47% to 57% of the mean size). Their spread doesn't show this error, and how it's shared among the steps is unknown."], "members": [{"member": "Al₃Ti(110)", "note": "Ti(N(CH3)2)2* has a moment in r²SCAN+rVV10 that differs from rev-vdW-DF2's by over 2 μB, so that energy may include the slab's own magnetism. Ti(N(CH3)2)* had the program's warning on its electronic state: unconfirmed state. The top has a moment in r²SCAN+rVV10 that differs from rev-vdW-DF2's by over 2 μB, so that energy may include the slab's own magnetism.", "rev-vdW-DF2": 1.03, "r²SCAN+rVV10": 1.13, "optB88-vdW": 1.07, "RPBE": 1.13}, {"member": "C49-TiSi₂(021)", "rev-vdW-DF2": 0.35, "r²SCAN+rVV10": 0.38, "optB88-vdW": 0.34, "RPBE": 0.04}, {"member": "C54-TiSi₂(111)", "rev-vdW-DF2": 0.23, "r²SCAN+rVV10": 0.23, "optB88-vdW": 0.21, "RPBE": 0.07}, {"member": "C54-TiSi₂(131)", "r²SCAN+rVV10": 1.93, "optB88-vdW": 1.66, "RPBE": 1.66}, {"member": "TiN(100)", "rev-vdW-DF2": 2.1, "r²SCAN+rVV10": 2.11, "optB88-vdW": 2.11, "RPBE": 2.11}, {"member": "TiSi(210)", "note": "On a rigid slab the saddle has no imaginary mode, so its lowest one is left out of the rates.", "rev-vdW-DF2": 1.1, "r²SCAN+rVV10": 1.1, "optB88-vdW": 1.01, "RPBE": 0.95}, {"member": "Ti₅Si₃(0001)", "note": "Ti(N(CH3)2)2* has no spin in r²SCAN+rVV10, which would make the slab a stronger magnet. Its energy includes rev-vdW-DF2's change with spin less the clean slab's, of -0.04 eV. Ti(N(CH3)2)2* had the program's warning on its electronic state: unconfirmed state. Ti(N(CH3)2)* has no spin in r²SCAN+rVV10, which would make the slab a stronger magnet. Its energy includes rev-vdW-DF2's change with spin less the clean slab's, of -0.03 eV. Ti(N(CH3)2)* had the program's warning on its electronic state: unconfirmed state. N(CH3)2* has no spin in r²SCAN+rVV10, which would make the slab a stronger magnet. Its energy includes rev-vdW-DF2's change with spin less the clean slab's, of -0.04 eV. N(CH3)2* had the program's warning on its electronic state: unconfirmed state. The top has no spin in r²SCAN+rVV10, which would make the slab a stronger magnet. Its energy includes rev-vdW-DF2's change with spin less the clean slab's, of -0.03 eV. The top had the program's warning on its electronic state: unconfirmed state.", "rev-vdW-DF2": 0.64, "r²SCAN+rVV10": 0.7, "optB88-vdW": 0.62, "RPBE": 0.52}, {"member": "γ-TiAl(110)", "note": "Ti(N(CH3)2)2* has a moment, but r²SCAN+rVV10 would make the whole slab a magnet. So that method ran without spin, and its energy includes rev-vdW-DF2's change with spin, of -0.01 eV. Ti(N(CH3)2)2* has a moment in RPBE that differs from rev-vdW-DF2's by over 2 μB, so that energy may include the slab's own magnetism. Ti(N(CH3)2)* has a moment, but r²SCAN+rVV10 would make the whole slab a magnet. So that method ran without spin, and its energy includes rev-vdW-DF2's change with spin, of -0.01 eV. The top has a moment, but r²SCAN+rVV10 would make the whole slab a magnet. So that method ran without spin, and its energy includes rev-vdW-DF2's change with spin, of -0.00 eV. The top has a moment in RPBE that differs from rev-vdW-DF2's by over 2 μB, so that energy may include the slab's own magnetism.", "rev-vdW-DF2": 1.15, "r²SCAN+rVV10": 1.25, "optB88-vdW": 1.17, "RPBE": 1.18}]}]}